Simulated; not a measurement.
{"formula": "BiI3", "space_group": "P-31m", "property": "point defect", "of": {"defect": "Cr on Bi's site"}, "method": {"name": "r²SCAN+rVV10 supercell at one k-point, searched from several starting structures in PBEsol, corrected for its size, and set against HSE06's band edges", "program": "VASP 6.6.1, with our DFT code for the band edges and the permittivity, and pydefect 0.10.1 for the correction", "known_error": "Twenty-nine levels of Ti to Cu, nearly all in tetrahedral semiconductors, were 0.2 eV from measured ones on average, but both in gaps of over 3.5 eV were 0.8 too high; formation energies were 0.5 eV off for Schottky and Frenkel pairs, nearly all in halides, and a like calculation of neutral oxygen vacancies was 0.8 eV off."}, "notes": ["Charges from +3 to −3 were calculated, in a supercell of 48 atoms whose images lie 13.0 Å apart. There, at one mean-value k-point, away from Γ, VASP relaxed 42 defect structures with PBEsol, and then, with r²SCAN+rVV10, the best at each charge that the defect held. A relaxation stops, often at its first step in the second functional, once it is predicted to gain under 4 meV more in the first or 8 meV in the second, and that gain is counted. One that runs out of steps may have up to 50 meV left. The size correction (after Kumagai and Oba) uses a static permittivity of 6.0 to 17.3 by axis.", "The remaining notes are on the crystal's structure and ground state.", "Without spin–orbit coupling, the gap in r²SCAN+rVV10 of a compound of Pb, Bi or Po can be far wider than the real one, as it is in PbTe and Bi₂Te₃.", "With spin–orbit coupling a gap in r²SCAN+rVV10 is usually too narrow, so it needn't be nearer the real one than the gap without."], "caution": "Some of these results are doubtful; see the notes after them.", "structure": {"cell": {"a": 7.532, "c": 7.001}, "sites": [["Bi", "2c", "1/3", "2/3", 0], ["I", "6k", 0.3336, 0, 0.2572]], "relaxed_in": "r²SCAN+rVV10", "starting_structure": "a calculated one from the Materials Project"}, "values": {"host_band_gap_eV": 2.88, "stable_charges": [0, -1], "transition_levels": [{"charges": "0/-1", "above_valence_band_eV": 1.95, "below_conduction_band_eV": 0.94}], "formation_energy_with_fermi_level_at_valence_band_top_eV": {"+2": 0.32, "+1": 0.32, "0": 0.27, "-1": 2.21}, "formation_energy_with_fermi_level_in_mid_gap_eV": 0.27, "growth_for_these_energies": {"chemical_potentials_from_elements_at_0_K_eV": {"Cr": -0.54, "Bi": 0.0}, "in_equilibrium_with": ["elemental Bi", "solid CrI₃ from the Materials Project"]}, "unpaired_electrons": {"0": 3, "-1": 4}, "capture_of_a_carrier": {"charge_before": -1, "captures": "hole", "zero_phonon_line_eV": 1.95, "relaxation_energy_eV": 0.62, "mean_phonon_energy_meV": 10, "huang_rhys_factor": 61.8, "classical_barrier_to_nonradiative_capture_eV": 0.7, "emission_peak_if_radiative_eV": 1.32, "emission_width_at_300_K_eV": 0.43}}, "ground_state": {"method": "r²SCAN+rVV10", "program": "our DFT code", "energy_above_hull_meV_per_atom": 0, "magnetic_order": "none"}, "notes_on_the_results": {"notes": ["Aligned by the mean electrostatic potential, HSE06's valence-band top lies 0.23 eV below r²SCAN+rVV10's, and its conduction-band bottom 0.10 eV above r²SCAN+rVV10's, whose gap is 2.55 eV with the supercell's settings. These values leave out spin–orbit coupling, which narrows the ground state's gap by 1.29 eV. Unless it is said below, a deep level stays put while those edges move, so its depth changes by that edge's shift.", "No positive state was found to be stable in the gap (though the crossing (+2/0) lies only 0.03 eV inside the valence band).", "At a charge of 0, with three unpaired electrons and 91% of the atoms' spin on one Cr, it has 6 I at 2.76 Å, where Bi had 6 I at 3.09 Å. At a charge of −1, with four unpaired electrons and 95% of the atoms' spin on one Cr, it has 6 I at 2.79 to 3.11 Å, where Bi had 6 I at 3.09 Å.", "By these energies the crystal can't form from I₂ at 1000 K and 1 bar (−1.06 eV for I), so the growth that needs the least of that gas is taken, whether or not it is the best.", "At a charge of −1 the defect can capture a hole from the valence-band top, which frees 1.95 eV. The atoms then move, by 6.8 amu^½ Å in mass-weighted distance, and give 0.62 eV to phonons, so the emission peaks at 1.32 eV. Of that relaxation, 0.15 eV is the correction for the cell's size, mostly for the ions' polarisation beyond it. The motion and its forces are only those within the cell. By the forces that set off that motion, the phonons' mean energy is 10 meV, and so the Huang–Rhys factor is 62. That makes the band 0.19 eV wide at half its height in the cold, and 0.43 eV at 300 K. The two states' parabolas cross 0.70 eV up, which is the classical barrier to capture without light. Any error in HSE06's gap passes into these energies. Stiff modes rule the phonons' mean energy, so the Huang–Rhys factor is a lower bound. This isn't the light of a transition within Cr's own d or f shells, which wasn't calculated. The hole is taken from its band's edge, though by this method it first traps itself in this crystal, by 0.34 eV, which would lower the zero-phonon line by as much. In our tests in GaN, this method's emission peaks were 0.15 to 0.9 eV too low.", "At a charge of −1 and −3 at least one starting structure didn't settle, or rearranged the whole cell, and is left out. Where Cr has a partly filled d or f shell, its levels are less sure, since r²SCAN misplaces such a shell.", "These further numbers aren't settled. A state at a charge of −2 isn't counted, since a carrier is too loosely held for this method to be trusted on its energy. If it is counted, then by r²SCAN+rVV10's own states, at +3, +2, +1, 0, −1, −2 and −3, (−1/−2) lies 0.06 eV below the conduction-band bottom. A carrier in a wide orbital is counted from its band edge there, and moves with it from r²SCAN to HSE06. The energy of so spread an electron depends on the cell. At its one k-point, the perfect crystal's lowest empty level lies 0.19 eV above the conduction-band bottom.", "With the Fermi level at the valence-band top, the formation energy is 1.78 eV at a charge of +3. By these runs that charge is never stable, and in a larger cell the defect may not keep it.", "With the Fermi level less than 0.67 eV below the conduction-band bottom its energy is below zero, so it would form until it had pushed the Fermi level back.", "At a charge of +2 and +1, where it isn't stable, the last carriers may be the band's own, which only so small a cell holds near the defect. Only the nearest neighbours are listed, so longer bonds may be left out. In such a compound of Bi, HSE06's gap may be too wide as well as too narrow, and the levels' depths err with it. The edges' error also passes into the formation energies of charged states, and of those with a shallow or localised carrier."]}, "run_times": {"this_property": ["Our DFT code, r²SCAN single point, 2 runs (8 atoms): 8 s (36 k-points) and 12 s (150 k-points) on 4 vCPUs (AMD EPYC).", "Our DFT code, r²SCAN single point with band energies, 3 runs (8 atoms, 36 k-points): from 8 s (bands at 3 k-points) to 15 s (bands at 38 k-points) on 4 vCPUs (AMD EPYC), summing to 34 s.", "Our DFT code, HSE06 single point (8 atoms, 36 k-points): 43 s on 16 vCPUs (AMD EPYC).", "Our DFT code, r²SCAN single point with band energies (8 atoms, 4×4×4 k-mesh, bands at 4 k-points): 11 s on 4 vCPUs (AMD EPYC).", "Our DFT code, r²SCAN DFPT Γ-point phonons, permittivity and Born charges with their ground state (8 atoms, 4×4×4 k-mesh, further k-points of its own for the field's response): 37 s on 16 vCPUs (AMD EPYC).", "pydefect, finite-size charge corrections, 44 runs: 2 to 4 s each on 4 vCPUs, summing to 1.9 min.", "Its runs, timed or not, include those on the perfect crystal, and any on an element, but not those behind its hull of competing phases."]}}